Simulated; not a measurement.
{"formula": "Ca2Ga6Al", "space_group": "P-3m1", "property": "plasma frequency and Fermi velocity", "method": {"name": "r²SCAN", "program": "The DFT code and BoltzTraP2 26.3.1", "known_error": "In our tests on 28 metals, its plasma frequencies missed the measured ones by 13% in the median and were mostly too high, most of all in the magnets Fe and FeSn, at 1.7 and 2.6 times the measured."}, "notes": ["BoltzTraP2 interpolated the bands from 1024 irreducible k-points. The sums over the Fermi surface are at 300 K, without spin–orbit coupling. The plasma frequency is Drude's, unscreened. All electrons are taken to have one mean free path λ, which isn't calculated. Correlations that make electrons heavier are left out."], "values": {"plasma_frequency_eV": 5.2, "rms_fermi_velocity_1e5_m_per_s": 8.02, "resistivity_times_mean_free_path_1e-16_ohm_m2": 15.5, "lowest_plasma_frequency_eV": 3.32, "highest_plasma_frequency_eV": 5.92, "resistivity_times_mean_free_path_along_best_axis_1e-16_ohm_m2": 12.5, "resistivity_times_mean_free_path_along_worst_axis_1e-16_ohm_m2": 30.9}, "structure": {"cell": {"a": 5.881, "c": 5.866}, "sites": [["Ca", "2d", "1/3", "2/3", 0.1391], ["Ga", "6i", 0.1778, 0.8222, 0.6626], ["Al", "1a", 0, 0, 0]], "relaxed_in": "r²SCAN", "starting_structure": "a calculated one from the Alexandria database"}, "ground_state": {"method": "r²SCAN", "program": "dft", "energy_above_hull_meV_per_atom": 45, "magnetic_order": "none"}, "notes_on_the_results": {"notes": ["The plasma frequency is 5.92 eV in the ab plane and 3.32 along c, with a root mean square of 5.20. On their own k-mesh, these sums have 0.31 states per eV and atom at the Fermi level.", "The resistivity times λ is 12.5 × 10⁻¹⁶ Ω m² in the ab plane and 30.9 along c, with a harmonic mean of 15.5."]}, "run_times": {"this_property": ["r²SCAN single point with band energies (9 atoms, 336 k-points, bands at 62 k-points): 13 s on 4 vCPUs (AMD EPYC).", "r²SCAN single point with band energies, 6 runs (9 atoms, 336 k-points): from 9 s (bands at 146 k-points) to 19 s (bands at 1,024 k-points) on 16 vCPUs (AMD EPYC), summing to 79 s.", "BoltzTraP2, band interpolation and Boltzmann transport, 4 runs (9 atoms): from 7 s (4 bands, 62 irreducible k-points) to 13 s (5 bands, 1,024 irreducible k-points) on 4 vCPUs (Intel Xeon), summing to 37 s.", "Together these used 24 vCPU-minutes."]}}